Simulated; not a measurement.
{"material": "amorphous Zr₉₀Ti₁₀ oxide", "family": "amorphous high-κ oxides", "design": {"base": "Zr", "second": "Ti", "second_percent": 10, "third": null, "third_percent": 0, "fourth": null, "fourth_percent": 0, "nitrogen": 0}, "nominal_atomic_percent": {"O": 66.67, "Ti": 3.33, "Zr": 30.0}, "method": "The learned potential PET-MAD-S 1.6 cooled 6 melts of about 100 atoms (starting temperature 3500 to 4200 K) at 80 to 280 K/ps, with its pressure corrected to DFT's, to 45% of their starting temperature, and then to 300 K in a few ps. r²SCAN+rVV10 then relaxed each glass's atoms and volume at 0 K. Springs kept the hot anions from pairing. So fast a quench leaves more disorder than a real glass has, and the composition may really crystallise or unmix. VASP then calculated the cells in r²SCAN+rVV10 at one k-point, without spin. A cell counts as relaxed if no force is over 0.15 eV/Å. A learned potential proposes how the ions follow a strain or a field, and directions in which it slides are pinned. That can leave one cell's modulus a fifth too high. The moduli are Voigt's averages, an upper bound. Neighbours are counted within 1.32 times the cation's usual distance to its three nearest anions, and their means are over the cations. The mean bond length averages each kind of bond's median. The formation energy is from the elements' crystals and molecules, whose runs had their own cutoff and k-meshes, with no correction. The electrons' responses are plain r²SCAN's. The spectrum is of independent electrons on a finer mesh, with the empty bands raised by HSE06's shift. Tauc's line is fitted where α is 30,000 to 200,000 per cm, and no gap is given where it ends well below the cells' lowest transitions. The index is at 633 nm, from ε∞ in a finite field, with that spectrum's dispersion.", "check_against_measurements": {"summary": "Against measurements on dense films and bulk glasses of oxides and oxynitrides, this method's mean error, and its root-mean-square error in a change, were: density 1% low and 5% (45 cases); Young's modulus 18% low and 21% (29 cases); index 1% high and 3% (34 cases); dielectric constant κ 3% low and 37% (76 cases); Tauc gap 13% low and 23% (31 cases, and 1 with no value). Over amorphous materials of all sorts, they were 1% high and 2% for 50 bond lengths, and 1% high and 13% for 53 coordination numbers. No formation energy or thermal conductivity was compared.", "properties": {"density": {"bar": "met", "least_change_taken_as_resolved": "12%"}, "Young's modulus": {"bar": "missed, with an error in a change of 21% (23% among films), against a bar of 11% and 64% for predicting no change", "least_change_taken_as_resolved": "26%"}, "refractive index": {"bar": "missed, with an error in a change of 4.1% among films, against a bar of 3.5% and 19% for predicting no change", "least_change_taken_as_resolved": "7%"}, "dielectric constant κ": {"bar": "missed, with an error in a change of 37% (45% among films), against a bar of 15% and 90% for predicting no change", "least_change_taken_as_resolved": "57%"}, "Tauc gap": {"bar": "missed, with an error in a change of 23%, against a bar of 9% and 39% for predicting no change", "least_change_taken_as_resolved": "26%"}, "mean bond length": {"bar": "missed, with an error in a change of 2.7% among films, against a bar of 2% and 22% for predicting no change", "least_change_taken_as_resolved": "4%"}, "mean coordination number": {"bar": "missed, with an error in a change of 13% (15% among films), against a bar of 10% and 69% for predicting no change", "least_change_taken_as_resolved": "17%"}}}, "known_limit": "In the comparison with measurements, five of nine films with much La or Zr had a calculated κ of 1.6 to 1.8 times the measured one, though two of LaLuO₃ had a third too little. So a rise in κ that comes from adding either may not be real.", "density_g_per_cm3": {"mean": 5.432, "standard_error": 0.051, "cells": 6}, "youngs_modulus_gpa": {"mean": 146.402, "standard_error": 4.269, "cells": 6}, "refractive_index": {"mean": 2.214, "standard_error": 0.011, "cells": 4}, "static_dielectric_constant": {"mean": 23.894, "standard_error": 0.868, "cells": 4}, "tauc_gap_ev": {"mean": 4.663, "standard_error": 0.07, "cells": 4}, "mean_coordination": {"mean": 6.58, "standard_error": 0.055, "cells": 6}, "mean_bond_length_angstrom": {"mean": 2.124, "standard_error": 0.005, "cells": 6}, "formation_energy_ev_per_atom": {"mean": -3.631, "standard_error": 0.003, "cells": 6}, "reuss_lower_bound_on_youngs_modulus_gpa": 129.029, "neighbours": {"O": {"Ti": {"number": 0.268, "median_distance_angstrom": 1.919}, "Zr": {"number": 3.022, "median_distance_angstrom": 2.143}}, "Ti": {"O": {"number": 5.35, "median_distance_angstrom": 1.919}}, "Zr": {"O": {"number": 6.717, "median_distance_angstrom": 2.143}}}, "spectrum": {"note": "Near and below the gap it includes the defect states that so fast a quench leaves.", "photon_energy_ev": [3.7, 4.2, 4.7, 5.2, 5.7, 6.2, 6.7, 7.2, 7.7], "epsilon_2": [0.0, 0.001, 0.035, 0.39, 1.297, 2.554, 4.259, 5.408, 6.086]}, "notes_on_the_results": {"remarks": ["2 of the 6 melts showed Bragg peaks at first, and ended amorphous only when cooled again, faster.", "HSE06's highest filled and lowest empty levels at Γ, which may be a defect's, lie 4.62, 4.70, 4.33, 4.72 eV apart in the cells. It puts the six levels on each side of the gap 1.22 eV further apart, on average, than r²SCAN does.", "Tauc's line is fitted to the cells' mean r²SCAN spectrum of independent electrons, raised by that much, where α is 30,000 to 200,000 cm⁻¹. α first reaches 10,000 cm⁻¹ at 4.85 eV and 100,000 cm⁻¹ at 5.60 eV.", "The cells' own indices are 2.183, 2.225, 2.232, 2.216, and those cells' mean density is 5.374 g/cm³."]}, "run_times": ["melt and quench on the learned potential PET-MAD-S 1.6 (with VASP's single points, to correct its pressure), 6 runs (99 to 102 atoms): 4,304 to 10,746 s each on 4 vCPUs (AMD EPYC, Intel Xeon).", "r²SCAN+rVV10 relaxation in VASP, 6 runs (99 to 102 atoms): 344 to 1,071 s each on 16 vCPUs (AMD EPYC, Intel Xeon).", "r²SCAN response to a field in VASP, 4 runs (99 to 102 atoms): 1,000 to 2,241 s each on 16 vCPUs (AMD EPYC, Intel Xeon).", "r²SCAN+rVV10 force constants in VASP, 4 runs (99 to 102 atoms): 527 to 995 s each on 16 vCPUs (AMD EPYC, Intel Xeon).", "r²SCAN+rVV10 elastic constants in VASP, 6 runs (99 to 102 atoms): 893 to 1,405 s each on 16 vCPUs (AMD EPYC, Intel Xeon).", "HSE06 levels in VASP, 4 runs (99 to 102 atoms): 194 to 320 s each on 16 vCPUs (AMD EPYC, Intel Xeon).", "r²SCAN optical spectrum in VASP, 4 runs (99 to 102 atoms): 689 to 782 s each on 16 vCPUs (AMD EPYC, Intel Xeon)."]}